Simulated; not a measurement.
{"formula": "KNaNbBr6", "space_group": "P-31c", "property": "electric field gradients and quadrupole couplings", "method": {"name": "r²SCAN+rVV10", "program": "dft", "known_error": "In our tests on 74 crystals, none a known magnet or with a U, 83 quadrupole couplings lay typically 10% from the measured ones, but small ones can be far off, and in four salts with nearly degenerate d orbitals Fe's Mössbauer splittings were mostly 1.6 to 3 times too large."}, "notes": ["The gradients are for atoms at rest. Vzz is the tensor's principal value of largest size. A coupling is the size of eQVzz/h, for the isotope's tabulated quadrupole moment Q (Stone, IAEA, INDC(NDS)-0833, 2021).", "The remaining notes are on the crystal's structure and ground state.", "Without a U, the gap in r²SCAN+rVV10 of a compound with moments on an open d shell can be several times too narrow.", "r²SCAN+rVV10 can choose the wrong magnetic order, or give one to a crystal that really has none."], "caution": "Some of these results are doubtful; see the notes after them.", "values": {"sites": {"K": {"Vzz_1e21_V_per_m2": -0.29, "asymmetry": 0.89, "isotope": "39K", "quadrupole_coupling_size_MHz": 0.424, "highest_NQR_line_MHz": 0.238}, "Na": {"Vzz_1e21_V_per_m2": 0.21, "asymmetry": 0.22, "isotope": "23Na", "quadrupole_coupling_size_MHz": 0.53, "highest_NQR_line_MHz": 0.267}, "Nb": {"Vzz_1e21_V_per_m2": 13.6, "asymmetry": 0.02, "isotope": "93Nb", "quadrupole_coupling_size_MHz": 106, "highest_NQR_line_MHz": 17.6}, "Br": {"Vzz_1e21_V_per_m2": 19.6, "asymmetry": 0.4, "Vzz_axis": "towards a neighbouring Nb", "isotope": "79Br", "quadrupole_coupling_size_MHz": 146, "highest_NQR_line_MHz": 75.1}}}, "structure": {"cell": {"a": 7.221, "c": 13.185}, "sites": [["K", "2b", 0, 0, 0], ["Na", "2c", "1/3", "2/3", 0.25], ["Nb", "2d", "2/3", "1/3", 0.25], ["Br", "12i", 0.0347, 0.3856, 0.6353]], "relaxed_in": "r²SCAN+rVV10", "starting_structure": "a calculated one from the Alexandria database"}, "ground_state": {"method": "r²SCAN+rVV10", "program": "dft", "energy_above_hull_meV_per_atom": 52, "magnetic_order": "ferromagnetic", "kind_of_order_is_decided_in_this_method": false}, "notes_on_the_results": {"notes": ["By Löwdin's projections, Br's p orbital along the axis of Vzz holds 1.70 electrons, and the two across it 1.89 each on average. These counts move charge from anions to cations, so they compare only between sites with like neighbours, and to about 0.03 electron. In our tests an imbalance of under 0.2 electron followed the gradient poorly.", "The gradients are those of the magnetic state, whose order, uneven filling of the orbitals or slight distortion can give a site a gradient or an asymmetry that the structure's symmetry forbids. Where it makes a site's atoms differ, the largest is given. Vzz runs from +18.2 to +19.6 at Br. An NQR line leaves out the hyperfine field of that order, which would split it.", "Where the asymmetry is near 1, Vzz's sign and axis say little.", "The remaining notes are on the crystal's structure and ground state.", "The magnetic order is undecided, since the lowest states are too close to rank with confidence.", "A distortion to a lower symmetry strains the crystal by up to 0.4% and shifts atoms by up to 0.03 Å, which is averaged out in the structure that is given."]}, "run_times": {"this_property": ["r²SCAN+rVV10 single point with electric field gradients (18 atoms, 60 k-points, spin-polarised): 28 s on 16 vCPUs (Intel Xeon).", "r²SCAN+rVV10 single point (18 atoms, 60 k-points, spin-polarised): 53 s on 16 vCPUs (Intel Xeon).", "Together these used 22 vCPU-minutes."]}}